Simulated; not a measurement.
{"formula": "NpRh3H", "space_group": "Pm-3m", "property": "magnetic ground state among collinear orders", "method": {"name": "r²SCAN", "program": "dft", "known_error": "On compounds of Ce, Yb and the actinides in our tests, it told rightly whether a magnet has a net moment or is an antiferromagnet in 29 of 41, and gave moments to 30 of 43 that have no magnetic order."}, "notes": ["The moments are spins alone, and a site's is that within a sphere whose radius is about 0.4 of its atom's shortest bond.", "The values with spin–orbit coupling rest on a further run, with no atom moved and the spins started along c. All the others leave it out. A small change in an actinide's spin doesn't show that the coupling matters little.", "A partly filled 5f shell has several states in r²SCAN, and a calculation can end in one that is up to 0.1 eV per atom above the lowest, with another gap and another ranking of the magnetic orders. In our tests, r²SCAN's volumes for metals with moments on uranium, plutonium or americium ran from 6% too small to 15% too large.", "The moments on neptunium are the spins alone, without the orbital moment, which opposes the spin and is usually as large or larger. The real moments on neptunium, and their order, may be quite different, and in many such metals they vanish.", "DFT can miss strong correlation in the 5f bands of neptunium, so the real states at the Fermi level may be quite different.", "r²SCAN can give a metal moments that are too large, or that the real one lacks, and can choose the wrong order."], "caution": "Some of these results are doubtful; see the notes after them.", "structure": {"cell": {"a": 4.07}, "sites": [["Np", "1a", 0, 0, 0], ["Rh", "3c", 0, 0.5, 0.5], ["H", "1b", 0.5, 0.5, 0.5]], "relaxed_in": "r²SCAN", "starting_structure": "a calculated one from the Alexandria database"}, "values": {"magnetic_order": "antiferromagnetic", "kind_of_order_is_decided_in_this_method": false, "net_moment_μB_per_formula_unit": 0.0, "site_moments_μB": {"Np": [2.89, -2.89]}, "with_spin_orbit": {"sizes_of_spin_moments_μB": {"Np": 2.7}, "net_spin_moment_μB_per_formula_unit": 0.0}, "without_it_on_the_same_k_points": {"sizes_of_spin_moments_μB": {"Np": 2.9}, "net_spin_moment_μB_per_formula_unit": 0.34}, "list_of_orders_from_another_structure_or_filling": [{"order": "the ground state's order (spins opposed in 2/3 of the Np–Np pairs at 4.07 Å)", "energy_meV_per_magnetic_atom": -199}, {"order": "spins opposed in 1/3 of the Np–Np pairs at 4.07 Å", "energy_meV_per_magnetic_atom": -7.3}, {"order": "parallel spins", "energy_meV_per_magnetic_atom": 0}, {"order": "spins opposed in all of the Np–Np pairs at 4.07 Å", "energy_meV_per_magnetic_atom": 29}]}, "ground_state": {"method": "r²SCAN", "program": "dft", "energy_above_hull_meV_per_atom": 0}, "notes_on_the_results": {"notes": ["By their coarse meshes of k-points, the list's energies can be several meV off.", "The runs in the list of orders had another structure, spin state or filling of the orbitals than the ground state, so their energies don't measure the coupling of its spins.", "Spins are opposed in 2/3 of the Np–Np pairs at 4.07 Å and in 2/3 at 5.76 Å. The spins form alternating (110) layers, 2.9 Å apart.", "This is the lowest state found from six collinear starts. The list's distances and energies, per Np, are from rougher runs with fewer k-points, on the structure relaxed from parallel spins. With the two compared states relaxed and with the full k-points, this state lies 204 meV per Np below parallel spins. The list leaves out the state without moments, which lies at +1209.", "In its magnetic order, a distortion strains the crystal by up to 0.2%, which is averaged out in the structure that is given.", "Its orders lie further apart than couplings of spins could put them, mostly by their fillings of the 5f orbitals, so the order is in doubt."]}}